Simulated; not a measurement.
{"formula": "(H3O)2ZrF6", "space_group": "C2/c", "property": "surface energy and band edges", "of": {"face": "(0 0 1)", "termination": "H, with F (out of HF) at 0.10 Å, half a plane of O at 0.46 Å, H (out of HF) at 0.80 Å and H at 1.22 Å beneath it as cut"}, "method": {"name": "r²SCAN+rVV10 on a slab, with HSE06 for the band edges that are marked so", "program": "dft", "known_error": "In our tests on ten faces, ionisation energies were on average 0.4 eV off in HSE06 and 0.8 in r²SCAN, and up to 1.1 and 1.7 too low (MgO), and seven faces' affinities 0.3 and 0.4 eV off on average, and up to 0.9 and 1.2; the surface energy is untested."}, "notes": ["Layers, chains or molecules can stay where the learned potential left them, with forces under the limit, so the outer atoms' moves are unsure.", "The cut isn't flat, but goes round some atoms.", "The cut breaks 4.6 Zr–F (2.20 Å) bonds per nm², besides 4.6 H–F (1.51 Å) contacts, for the two new faces together.", "The slab is bare and stoichiometric. A learned potential (PET-OMat) chose its cut and starting positions, from which r²SCAN+rVV10 relaxed it, with its middle held. A reconstruction may have been missed.", "The remaining notes are on the crystal's structure and ground state.", "The gap in r²SCAN+rVV10 is typically 20 to 30% too narrow, by our tests."], "caution": "Some of these results are doubtful; see the notes after them.", "structure": {"cell": {"a": 6.892, "b": 12.484, "c": 6.662, "beta": 109.51}, "sites": [["Zr", "4e", 0, 0.0498, 0.25], ["O", "8f", 0.0688, 0.3227, 0.0011], ["H", "8f", 0.0846, 0.3184, 0.573], ["H", "8f", 0.1164, 0.2693, 0.1207], ["H", "8f", 0.1147, 0.3979, 0.0547], ["F", "8f", 0.0078, 0.0916, 0.5563], ["F", "8f", 0.1883, 0.1906, 0.3042], ["F", "8f", 0.2018, 0.5009, 0.1401]], "relaxed_in": "r²SCAN+rVV10", "starting_structure": "a calculated one from the Materials Project", "slab": {"atoms": 90, "thickness_A": 18.8, "surface_cell": {"a": 6.89, "b": 7.13, "gamma": 61.1}}}, "values": {"surface_energy_J_per_m2": 0.48, "ionisation_energy_eV": 9.68, "electron_affinity_eV": 2.57, "ionisation_energy_hse06_eV": 10.81, "electron_affinity_hse06_eV": 2.12, "gap_at_face_eV": 7.11, "tensile_surface_stress_averaged_over_directions_N_per_m": 0.2, "outer_atoms_move_out_from_slab_middle_A": {"H": -0.66}}, "ground_state": {"method": "r²SCAN+rVV10", "program": "dft", "energy_above_hull_meV_per_atom": 0, "magnetic_order": "none"}, "notes_on_the_results": {"notes": ["Relaxing moves F atoms by up to 1.2 Å, so the values are of a face that has rearranged, and may no longer end as it was cut.", "The gap is wider than any in our tests, so the band edges may be off by more than in those."]}, "run_times": {"this_property": ["The learned potential PET-OMat, first guess at the structure, which DFT may not use (30 atoms): 18 s on 4 vCPUs (AMD EPYC).", "The learned potential PET-OMat, screening and relaxations of candidate slabs, 3 runs (at most 128 atoms): from 2.8 min (1 face) to 26 min (13 faces) on 16 vCPUs, summing to 41 min.", "r²SCAN+rVV10 relaxation in a fixed cell, 8 runs (cell with vacuum): from 37 s (90 atoms, 9 k-points, 7 steps) to 94 s (180 atoms, 6 k-points, 7 steps) on 16 vCPUs (AMD EPYC), summing to 8.6 min.", "r²SCAN+rVV10 single point, 14 runs: from 7 s (30 atoms, 48 k-points) to 49 s (180 atoms, 6 k-points, cell with vacuum) on 16 vCPUs (AMD EPYC), summing to 5.2 min.", "r²SCAN+rVV10 single point (30 atoms, 36 k-points): 12 s on 4 vCPUs (AMD EPYC).", "r²SCAN+rVV10 single point with band energies, 4 runs (cell with vacuum): from 30 s (90 atoms, 9 k-points, bands at 20 k-points) to 1.9 min (180 atoms, 6 k-points, bands at 17 k-points) on 16 vCPUs (AMD EPYC), summing to 4.5 min.", "r²SCAN+rVV10 single point with band energies, 2 runs (30 atoms, bands at 1 k-point): 10 s (3×3×3 k-mesh) and 10 s (24 k-points) on 4 vCPUs (AMD EPYC).", "HSE06 single point with band energies (30 atoms, 3×3×3 k-mesh, bands at 6 k-points): 19 s on 16 vCPUs (AMD EPYC).", "HSE06 single point, 4 runs (cell with vacuum): from 32 s (60 atoms, 4 k-points) to 62 s (120 atoms, 2 k-points) on 16 vCPUs (AMD EPYC), summing to 3.1 min.", "Together these used 17 vCPU-hours.", "These runs were for 4 cuts of its faces together."]}}